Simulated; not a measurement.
{"formula": "Sr3AlSb3", "space_group": "Cmce", "property": "phonon spectrum", "method": {"name": "harmonic phonons by finite displacements in r²SCAN+rVV10", "program": "The DFT code for the forces and phonopy 4.13 for the interpolation, with our own scripts for the force constants and sums", "known_error": "In our tests of r²SCAN on insulators without moments, the highest optical frequency at Γ, without any longitudinal shift, was typically 1.3% from the measured one (91 crystals) and the entropy at 298 K 1.2% (62), with nine in ten within about 6 and 4%, but one soft polar mode was 30% too low."}, "notes": ["The force constants are from frozen waves at 6 distinct wavevectors, on a superlattice that is at least 13 Å across.", "The LO–TO splitting is from Born charges and ε∞ found by perturbation theory with r²SCAN.", "The optical frequencies at Γ are without the shift of the longitudinal modes.", "The sums over the modes are given whether or not the crystal survives to each temperature, and leave out anharmonicity and thermal expansion.", "An instability between the calculated wavevectors could be missed, as could a weak one to a uniform strain.", "The Debye temperature is that of a Debye spectrum with the same mean frequency, and can lie far from the usual one, which rests on the sound waves.", "The dispersion's lines are in the reciprocal axes of the conventional cell, and run from Γ up to the wave that doubles the primitive cell. A point with * is interpolated, which is least sure for the lowest branches, and can make a real mode imaginary. At ζ = 0 the longitudinal modes have their shift for that direction.", "Wavevectors q are in the reciprocal axes of the conventional cell.", "The values leave out spin–orbit coupling.", "The remaining notes are on the crystal's structure and ground state.", "Without spin–orbit coupling, a narrow gap in r²SCAN+rVV10 of a compound of Sb, Te, Hg or Tl can be too wide as well as too narrow.", "With spin–orbit coupling a gap in r²SCAN+rVV10 is usually too narrow, so it needn't be nearer the real one than the gap without."], "caution": "The crystal's structure or ground state is in some doubt; see the notes after the results.", "structure": {"cell": {"a": 20.419, "b": 6.906, "c": 13.525}, "sites": [["Sr", "8f", 0, 0.1888, 0.1466], ["Sr", "16g", 0.1758, 0.1968, 0.8702], ["Al", "8d", 0.4138, 0, 0], ["Sb", "8f", 0, 0.2126, 0.3929], ["Sb", "16g", 0.1605, 0.2114, 0.6223]], "relaxed_in": "r²SCAN+rVV10", "starting_structure": "a calculated one from the Materials Project"}, "values": {"has_imaginary_modes": false, "highest_frequency_cm-1": 308, "optical_frequencies_at_gamma_cm-1": [33, 34, 42, 42, 48, 54, 55, 57, 59, 61, 61, 65, 68, 72, 72, 74, 75, 78, 79, 80, 83, 83, 85, 88, 89, 89, 89, 92, 92, 92, 92, 98, 98, 98, 101, 103, 105, 105, 106, 106, 106, 108, 110, 111, 112, 112, 113, 113, 116, 118, 118, 119, 119, 120, 120, 121, 122, 122, 125, 125, 125, 126, 127, 129, 132, 143, 145, 154, 156, 267, 267, 278, 284, 287, 289, 292, 298, 302, 304, 307, 307], "highest_longitudinal_frequency_at_gamma_cm-1": 308, "frequencies_at_zone_boundary_cm-1": {"q = (0, 0, 1/2)": [22, 22, 24, 24, 47, 47, 49, 49, 54, 54, 55, 55, 60, 60, 67, 67, 68, 68, 72, 72, 74, 74, 78, 78, 84, 84, 85, 85, 88, 88, 92, 92, 97, 97, 98, 98, 103, 103, 106, 106, 107, 107, 108, 108, 109, 109, 110, 110, 112, 112, 116, 116, 118, 118, 118, 118, 120, 120, 121, 121, 122, 122, 126, 126, 130, 130, 140, 140, 144, 144, 156, 156, 267, 267, 280, 280, 289, 289, 297, 297, 304, 304, 307, 307], "q = (1, 0, 0)": [29, 29, 30, 33, 46, 46, 47, 56, 57, 58, 58, 59, 61, 62, 62, 65, 66, 67, 69, 72, 76, 78, 80, 81, 81, 83, 84, 84, 86, 89, 92, 94, 94, 95, 97, 97, 98, 99, 100, 101, 101, 103, 104, 105, 109, 110, 111, 112, 115, 115, 115, 116, 116, 118, 118, 121, 122, 122, 123, 125, 125, 125, 127, 129, 130, 133, 135, 137, 143, 144, 158, 159, 267, 267, 280, 286, 290, 291, 297, 298, 302, 305, 305, 307], "q = (1, 0, 1/2)": [38, 38, 40, 40, 47, 47, 47, 47, 57, 57, 58, 58, 61, 61, 66, 66, 67, 67, 71, 71, 71, 71, 78, 78, 83, 83, 83, 83, 85, 85, 90, 90, 94, 94, 98, 98, 100, 100, 101, 101, 105, 105, 106, 106, 107, 107, 110, 110, 114, 114, 117, 117, 118, 118, 118, 118, 123, 123, 124, 124, 125, 125, 127, 127, 133, 133, 137, 137, 143, 143, 160, 160, 267, 267, 282, 282, 291, 291, 298, 298, 304, 304, 305, 305], "q = (1/2, 1/2, 0)": [44, 44, 48, 48, 53, 53, 56, 56, 59, 59, 64, 64, 67, 67, 67, 67, 70, 70, 72, 72, 76, 76, 78, 78, 83, 83, 87, 87, 88, 88, 91, 91, 92, 92, 96, 96, 98, 98, 103, 103, 104, 104, 107, 107, 108, 108, 110, 110, 113, 113, 114, 114, 116, 116, 120, 120, 122, 122, 124, 124, 128, 128, 131, 131, 134, 134, 136, 136, 145, 145, 159, 159, 268, 268, 280, 280, 291, 291, 296, 296, 304, 304, 308, 308], "q = (1/2, 1/2, 1/2)": [46, 46, 50, 50, 55, 55, 55, 55, 60, 60, 62, 62, 64, 64, 67, 67, 70, 70, 71, 71, 78, 78, 80, 80, 81, 81, 86, 86, 89, 89, 90, 90, 93, 93, 95, 95, 100, 100, 102, 102, 105, 105, 106, 106, 108, 108, 110, 110, 112, 112, 112, 112, 115, 115, 120, 120, 123, 123, 127, 127, 130, 130, 130, 130, 133, 133, 135, 135, 145, 145, 158, 158, 268, 268, 280, 280, 293, 293, 294, 294, 305, 305, 307, 307]}, "dispersion_cm-1": {"(ζ, 0, 0)": {"ζ = 0": [0, 0, 0, 33, 34, 42, 42, 48, 53, 55, 57, 59, 61, 61, 65, 68, 72, 72, 74, 75, 78, 79, 80, 83, 83, 85, 88, 89, 89, 91, 92, 93, 93, 93, 98, 98, 99, 101, 103, 105, 105, 106, 106, 106, 110, 111, 112, 112, 112, 113, 114, 116, 118, 118, 119, 119, 120, 120, 121, 122, 122, 125, 125, 125, 127, 129, 132, 137, 145, 152, 154, 156, 267, 267, 278, 287, 289, 292, 297, 298, 302, 304, 307, 307], "ζ = 1/2*": [16, 16, 31, 37, 40, 40, 42, 48, 52, 55, 56, 60, 61, 64, 65, 68, 68, 70, 74, 75, 77, 79, 80, 83, 84, 84, 85, 86, 87, 90, 90, 93, 95, 95, 96, 97, 98, 98, 101, 101, 104, 105, 106, 106, 108, 110, 110, 113, 113, 115, 115, 118, 118, 118, 119, 120, 120, 122, 122, 123, 125, 125, 126, 127, 129, 130, 131, 138, 145, 148, 157, 158, 267, 267, 279, 286, 289, 292, 297, 298, 302, 304, 306, 307], "ζ = 1": [29, 29, 30, 33, 46, 46, 47, 56, 57, 58, 58, 59, 61, 62, 62, 65, 66, 67, 69, 72, 76, 78, 80, 81, 81, 83, 84, 84, 86, 89, 92, 94, 94, 95, 97, 97, 98, 99, 100, 101, 101, 103, 104, 105, 109, 110, 111, 112, 115, 115, 115, 116, 116, 118, 118, 121, 122, 122, 123, 125, 125, 125, 127, 129, 130, 133, 135, 137, 143, 144, 158, 159, 267, 267, 280, 286, 290, 291, 297, 298, 302, 305, 305, 307]}, "(0, ζ, 0)": {"ζ = 0": [0, 0, 0, 33, 34, 42, 42, 48, 53, 55, 57, 59, 61, 61, 65, 68, 72, 72, 74, 75, 78, 79, 80, 83, 83, 85, 89, 89, 89, 89, 91, 92, 93, 93, 98, 99, 100, 101, 103, 105, 105, 106, 107, 107, 108, 110, 111, 112, 113, 113, 116, 118, 118, 119, 119, 120, 120, 121, 122, 122, 123, 125, 125, 125, 126, 127, 129, 143, 145, 154, 154, 156, 267, 267, 278, 284, 287, 289, 292, 302, 303, 304, 307, 308], "ζ = 1/2*": [41, 44, 50, 51, 54, 55, 56, 56, 56, 57, 64, 66, 67, 67, 68, 68, 68, 68, 71, 73, 77, 77, 79, 80, 81, 84, 85, 86, 87, 89, 91, 91, 92, 93, 96, 97, 97, 97, 100, 103, 104, 106, 106, 107, 109, 109, 110, 111, 112, 114, 114, 115, 115, 117, 118, 119, 121, 122, 124, 127, 128, 129, 131, 132, 133, 133, 135, 138, 144, 146, 159, 159, 268, 268, 279, 282, 290, 292, 295, 297, 304, 304, 308, 308], "ζ = 1": [29, 29, 30, 33, 46, 46, 47, 56, 57, 58, 58, 59, 61, 62, 62, 65, 66, 67, 69, 72, 76, 78, 80, 81, 81, 83, 84, 84, 86, 89, 92, 94, 94, 95, 97, 97, 98, 99, 100, 101, 101, 103, 104, 105, 109, 110, 111, 112, 115, 115, 115, 116, 116, 118, 118, 121, 122, 122, 123, 125, 125, 125, 127, 129, 130, 133, 135, 137, 143, 144, 158, 159, 267, 267, 280, 286, 290, 291, 297, 298, 302, 305, 305, 307]}, "(0, 0, ζ)": {"ζ = 0": [0, 0, 0, 33, 34, 42, 42, 48, 54, 55, 57, 59, 61, 61, 65, 68, 72, 72, 74, 75, 78, 80, 80, 83, 83, 85, 88, 89, 89, 89, 91, 92, 93, 93, 98, 98, 99, 101, 105, 105, 105, 106, 106, 106, 108, 110, 111, 112, 112, 113, 113, 116, 118, 119, 119, 120, 120, 120, 121, 122, 122, 125, 125, 126, 127, 127, 132, 143, 145, 151, 154, 156, 267, 267, 278, 284, 287, 289, 297, 298, 302, 307, 307, 307], "ζ = 1/4*": [12, 13, 25, 30, 31, 44, 45, 50, 53, 56, 57, 58, 60, 64, 66, 67, 71, 72, 72, 74, 75, 76, 78, 81, 81, 84, 85, 88, 88, 89, 92, 93, 93, 98, 99, 99, 101, 103, 103, 106, 106, 107, 107, 108, 108, 109, 111, 111, 111, 113, 114, 117, 118, 118, 119, 120, 120, 120, 120, 121, 121, 124, 126, 126, 128, 131, 132, 143, 144, 147, 156, 156, 267, 267, 278, 282, 288, 289, 297, 298, 303, 306, 307, 307], "ζ = 1/2": [22, 22, 24, 24, 47, 47, 49, 49, 54, 54, 55, 55, 60, 60, 67, 67, 68, 68, 72, 72, 74, 74, 78, 78, 84, 84, 85, 85, 88, 88, 92, 92, 97, 97, 98, 98, 103, 103, 106, 106, 107, 107, 108, 108, 109, 109, 110, 110, 112, 112, 116, 116, 118, 118, 118, 118, 120, 120, 121, 121, 122, 122, 126, 126, 130, 130, 140, 140, 144, 144, 156, 156, 267, 267, 280, 280, 289, 289, 297, 297, 304, 304, 307, 307]}}, "density_of_states": {"bin_width_cm-1": 20, "percent_of_modes": [0, 2, 10, 15, 17, 22, 14, 5, 0, 0, 0, 0, 0, 3, 6, 5]}, "mean_frequency_cm-1": 123, "mean_frequency_by_element_cm-1": {"Sr": 99, "Al": 269, "Sb": 99}, "debye_temperature_of_the_mean_frequency_K": 236, "widest_gap_cm-1": 107, "branch_groups": [{"branches": 72, "range_cm-1": [0, 160], "kinetic_energy_percent": {"Sr": 50, "Sb": 49}}, {"branches": 2, "range_cm-1": [267, 268], "kinetic_energy_percent": {"Al": 92}}, {"branches": 10, "range_cm-1": [278, 308], "kinetic_energy_percent": {"Al": 89}}], "zero_point_energy_meV_per_atom": 22.9, "vibrational_free_energy_meV_per_atom": {"50 K": 22, "100 K": 15, "200 K": -12, "298 K": -50, "600 K": -212, "1000 K": -486}, "vibrational_entropy_J_per_K_mol_atoms": {"50 K": 7.0, "100 K": 18.0, "200 K": 32.8, "298 K": 42.2, "600 K": 59.3, "1000 K": 71.9}, "isochoric_heat_capacity_J_per_K_mol_atoms": {"50 K": 12.0, "100 K": 19.1, "200 K": 23.0, "298 K": 24.0, "600 K": 24.7, "1000 K": 24.9}, "isochoric_specific_heat_at_298_K_J_per_g_K": 0.256, "mean_on_site_force_constant_N_per_m": {"Sr": 56, "Al": 122, "Sb": 85}, "rms_displacement_along_one_axis_at_298_K_Å": {"Sr": 0.116, "Al": 0.103, "Sb": 0.107}, "rms_displacement_along_one_axis_at_0_K_Å": {"Sr": 0.047, "Al": 0.054, "Sb": 0.041}, "rms_displacement_by_axis_at_298_K_Å": {"Sr": {"a": 0.118, "b": 0.117, "c": 0.113}, "Al": {"a": 0.104, "b": 0.101, "c": 0.103}, "Sb": {"a": 0.106, "b": 0.111, "c": 0.105}}}, "ground_state": {"method": "r²SCAN+rVV10", "program": "dft", "energy_above_hull_meV_per_atom": 0, "magnetic_order": "none"}, "notes_on_the_results": {"notes": ["The zone's boundary is listed only where a wave doubles the cell. The softest mode there has 56% of its kinetic energy on Sb and 40% on Sr, and moves the atoms mostly along a.", "The remaining notes are on the crystal's structure and ground state.", "The ground state's band edges weren't searched for again with spin–orbit coupling, so its gap with that may be too wide."]}, "run_times": {"this_property": ["r²SCAN+rVV10 single point, 103 runs: from 49 s (28 atoms, 80 k-points) to 4.7 min (56 atoms, 40 k-points) on 16 vCPUs, summing to 4.6 h.", "r²SCAN DFPT permittivity and Born charges with their ground state (28 atoms, 48 k-points, further k-points of its own for the field's response): 12 s on one H100 GPU.", "phonopy, phonon spectrum and thermal properties from given force constants (28 atoms): 5 s on 4 vCPUs (AMD EPYC).", "phonopy, phonon density of states from given force constants (28 atoms): 3 s on 4 vCPUs (AMD EPYC).", "phonopy, phonon dispersion from given force constants (28 atoms): 2 s on 4 vCPUs (AMD EPYC).", "Together these used 74 vCPU-hours and 12 s of an H100."]}}